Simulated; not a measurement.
{"formula": "LiSr2La2RuO8", "space_group": "Imm2", "property": "orbital make-up of the electronic states", "method": {"name": "r²SCAN, with Löwdin's projections of the states", "program": "our DFT code", "known_error": "In our tests on 61 crystals, our DFT code and VASP agreed within 0.05 eV on a centre and 1 point on a share nine times in ten, but another choice of orbitals often changes a share by 10 to 60% of itself, and typically moves a centre by 0.1 eV, or by 0.3 for an early metal's d and 0.7 for a metal's p."}, "notes": ["Our DFT code projects the states on free atoms' orbitals, made orthogonal by Löwdin's method, and our own script averages over energy, so counts and shares are approximate.", "A shell's centre is the mean energy of the middle 80% of its filled states, over all its element's atoms, and its marks are the means around their 10% and 90% points. Its count includes its share of the bonds, so a formally empty shell has one too.", "What a shell has below the lowest energy that is counted, as in the 2s bands of N, O and F, is left out, so its count can be short.", "Energies are from the valence-band top, and states are counted down to −12 eV. A shell may have gaps between its marks, so its centre is a mean and needn't be a level. Weight in a distant band can pull a mark far out, and the centre too.", "The shares of the highest filled and the lowest empty state are means over any states that are degenerate with them. Those within 0.3 eV can differ, since a flatter band nearby can outweigh that state.", "The rest of the states lies in shells that aren't named, such as most elements' outer s, or in no orbital, as between the atoms. Most metals' empty p shells aren't projected on, so their neighbours' counts and shares take in part of that weight.", "The empty d shell of Sr is projected on for the shares, and not for the counts.", "The d shells of Sr and La are wide enough to take in part of the neighbours' states, so their weight in the filled states can be too high.", "The f shell of La is empty in the free atom, so its count is mixed in from other states, and its weight in the filled states depends much on the projection.", "The remaining notes are on the crystal's structure and ground state.", "r²SCAN can choose the wrong magnetic order, or give one to a crystal that really has none."], "caution": "The crystal's structure or ground state is in some doubt; see the notes after the results.", "structure": {"cell": {"a": 5.438, "b": 5.456, "c": 25.491}, "sites": [["Li", "2a", 0, 0, 0], ["Li", "2b", 0, 0.5, 0.2403], ["Sr", "2a", 0, 0, 0.1713], ["Sr", "2a", 0, 0, 0.3119], ["Sr", "2b", 0, 0.5, 0.5634], ["Sr", "2b", 0, 0.5, 0.9222], ["La", "2a", 0, 0, 0.6732], ["La", "2a", 0, 0, 0.8136], ["La", "2b", 0, 0.5, 0.0625], ["La", "2b", 0, 0.5, 0.4235], ["Ru", "2a", 0, 0, 0.4922], ["Ru", "2b", 0, 0.5, 0.742], ["O", "2a", 0, 0, 0.0788], ["O", "2a", 0, 0, 0.4134], ["O", "2a", 0, 0, 0.575], ["O", "2a", 0, 0, 0.9003], ["O", "2b", 0, 0.5, 0.1514], ["O", "2b", 0, 0.5, 0.3348], ["O", "2b", 0, 0.5, 0.6632], ["O", "2b", 0, 0.5, 0.8212], ["O", "8e", 0.2424, 0.2464, 0.7417], ["O", "8e", 0.2471, 0.2468, 0.4923]], "relaxed_in": "r²SCAN", "starting_structure": "a calculated one from the Open Quantum Materials Database"}, "values": {"filled_shells": {"La 5d": {"electrons_per_atom": 1.2, "centre_eV": -2.68, "lower_mark_eV": -4.9, "upper_mark_eV": -1.2}, "La 4f": {"electrons_per_atom": 0.2, "centre_eV": -1.84, "lower_mark_eV": -3.9, "upper_mark_eV": -0.6}, "Ru 4d": {"electrons_per_atom": 5.5, "centre_eV": -4.45, "lower_mark_eV": -6.0, "upper_mark_eV": -0.4}, "O 2p": {"electrons_per_atom": 5.0, "centre_eV": -2.45, "lower_mark_eV": -5.0, "upper_mark_eV": -0.8}}, "shares_within_0.3_eV_of_the_valence_band_top_percent": {"O 2p": 64, "Ru 4d": 27, "Sr 4d": 2, "La 5d": 2, "La 4f": 1, "the rest": 3}, "shares_within_0.3_eV_of_the_conduction_band_bottom_percent": {"Ru 4d": 59, "O 2p": 32, "La 5d": 3, "Sr 4d": 2, "La 4f": 1, "the rest": 2}, "shares_of_the_highest_filled_state_percent": {"O 2p": 57, "Ru 4d": 36, "Sr 4d": 2, "La 5d": 2, "La 4f": 1, "the rest": 3}, "shares_of_the_lowest_empty_state_percent": {"Ru 4d": 61, "O 2p": 28, "La 5d": 6, "Sr 4d": 2, "La 4f": 1, "the rest": 3}}, "ground_state": {"method": "r²SCAN", "program": "our DFT code", "energy_above_hull_meV_per_atom": 23, "magnetic_order": "antiferromagnetic"}, "notes_on_the_results": {"notes": ["The remaining notes are on the crystal's structure and ground state.", "Another structure of this formula, one from the Materials Project in space group P1, lies 14 meV per atom below the crystal.", "Without a U, the gap in r²SCAN of a compound with moments on an open d shell can be several times too narrow.", "The ground state leaves out spin–orbit coupling, which is strong on Ru, and can change or remove the moments, and with them the order and any gap."]}, "run_times": {"this_property": ["Our DFT code, r²SCAN single point with density of states, 2 runs (56 atoms, 4×4×4 k-mesh, 8×8×8 k-mesh for the density of states, spin-polarised): 50 to 57 min each on 16 vCPUs (Intel Xeon).", "Of these, the runs added for the analysis of the shells (methods run: r²SCAN) used 13 vCPU-hours.", "Of these, the runs added for the analysis of the band edges (methods run: r²SCAN) used 15 vCPU-hours.", "A calculation may also rest on runs that weren't added for it."]}}